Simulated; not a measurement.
{"formula": "Cs2Li2HfTe4", "space_group": "C222", "property": "refractive index and optical absorption", "method": {"name": "r²SCAN+rVV10 by independent particles, moved to HSE06's gap, without excitons, local fields, phonons or spin–orbit coupling", "program": "dft", "known_error": "In our tests on 54 crystals with direct gaps over 1.2 eV, it missed the refractive index measured below the gap by 3% on average, while Abbe numbers were about a quarter too high, and absorption near the edge was often only half the measured."}, "notes": ["If p, d or f levels of Te form a band edge, spin–orbit coupling mixes them, which can brighten a weak or forbidden transition, though not one that parity forbids, and can shrink the spread between polarisations.", "The onsets share the error of HSE06's gap. In our tests on 150 semiconductors to which it gave 1 to 4 eV, HSE06 missed the measured gap by 0.3 eV on average, and was up to about 1 eV too narrow in ionic ones.", "Coordinates of k are in the reciprocal axes of the conventional cell.", "The remaining notes are on the crystal's structure and ground state.", "The gap in r²SCAN+rVV10 is typically 20 to 30% too narrow, by our tests."], "structure": {"cell": {"a": 6.691, "b": 14.923, "c": 6.681}, "sites": [["Cs", "4k", 0.25, 0.25, 0.2625], ["Li", "2a", 0, 0, 0], ["Li", "2c", 0.5, 0, 0.5], ["Hf", "2b", 0, 0.5, 0], ["Te", "8l", 0.2387, 0.3983, 0.7627]], "relaxed_in": "r²SCAN+rVV10", "starting_structure": "a calculated one, made by putting other elements into a structure from the Materials Project or the Crystallography Open Database and relaxing it with the learned potential PET-OMat"}, "values": {"refractive_index_at_long_wavelengths": 2.23, "electronic_permittivity": 4.96, "refractive_index_at_589_nm": 2.4, "refractive_index_at_589_nm_by_polarisation": {"along a": 2.41, "along b": 2.41, "along c": 2.39}, "birefringence_at_long_wavelengths": 0.009, "birefringence_at_589_nm": 0.023, "abbe_number": null, "onset_of_direct_absorption_at_1_per_μm_eV": 3.09, "onset_above_band_gap_eV": 0.59, "onset_of_direct_absorption_at_10_per_μm_eV": 3.25, "direct_absorption_at_589_nm_per_μm": 0, "efficiency_of_an_ideal_solar_cell_0.5_μm_thick_by_direct_absorption_percent": 4.5}, "ground_state": {"method": "r²SCAN+rVV10", "program": "dft", "energy_above_hull_meV_per_atom": 0, "magnetic_order": "none"}, "notes_on_the_results": {"notes": ["Every transition is moved up by 0.43 eV, which makes the least direct gap 2.73 eV, as in HSE06. The band gap in HSE06 is 2.49 eV, and without phonons nothing is absorbed between the two.", "The transition across r²SCAN+rVV10's least direct gap, at the zone-boundary point k = (0, 0, 0.5), is weak: its Kane energy 2|p|²/m is 0.32 eV, as a mean over polarisations (0.95 along a, 0.00 along b and 0.00 along c). The first transition at that point whose mean Kane energy is 1 eV or more lies 1.21 eV higher.", "Direct absorption that is under 1 per μm, but can still matter in a thick piece, begins at the least direct gap of 2.73 eV.", "Some polarisation reaches 1 per μm at 2.80 eV, and at 3.18 eV all of them do, a spread of 0.39 eV. By axis, it is first reached at 2.80 eV along a, 3.18 eV along b and 3.16 eV along c.", "Up to 10 eV, the mean ε₂, smoothed by 0.1 eV, has peaks of 8.0 at 3.9 eV and 7.9 at 6.4 eV.", "The mean index rises by 0.1692 from 656 to 486 nm, for an Abbe number of 8.3, which doesn't count, since the crystal absorbs at or near those wavelengths.", "Sunlight (AM1.5G) offers 6.3 mA/cm² above the band gap of 2.49 eV, of which a film 500 nm thick on a mirror, with no reflection at its front, absorbs 2.2 by direct transitions. With only the radiative loss of a perfect absorber with that gap, a film's efficiency would be 4.5%."]}, "run_times": {"this_property": ["HSE06 single point with band energies (9 atoms, 36 k-points, bands at 5 k-points): 23 s on 16 vCPUs (Intel Xeon).", "r²SCAN+rVV10 single point with independent-particle optics (9 atoms, 75 k-points, 119 bands, k·p interpolation between the k-points): 52 s on 4 vCPUs (AMD EPYC).", "r²SCAN+rVV10 single point with independent-particle optics (9 atoms, 75 k-points, 1 k-point for the optics, 25 empty bands): 29 s on 4 vCPUs (AMD EPYC).", "Together these used 12 vCPU-minutes."]}}